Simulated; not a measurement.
{"formula": "RbAgIBr6", "space_group": "Imm2", "property": "orbital make-up of the electronic states", "method": {"name": "r²SCAN+rVV10, with Löwdin's projections of the states", "program": "our DFT code", "known_error": "In our tests on 61 crystals, our DFT code and VASP agreed within 0.05 eV on a centre and 1 point on a share nine times in ten, but another choice of orbitals often changes a share by 10 to 60% of itself, and typically moves a centre by 0.1 eV, or by 0.3 for an early metal's d and 0.7 for a metal's p."}, "notes": ["Our DFT code projects the states on free atoms' orbitals, made orthogonal by Löwdin's method, and our own script averages over energy, so counts and shares are approximate.", "A shell's centre is the mean energy of the middle 80% of its filled states, over all its element's atoms, and its marks are the means around their 10% and 90% points. Its count includes its share of the bonds, so a formally empty shell has one too.", "Energies are from the valence-band top, and states are counted down to −12 eV, or −17 for Rb 4p, I 5p and Br 4p. A shell may have gaps between its marks, so its centre is a mean and needn't be a level. Weight in a distant band can pull a mark far out, and the centre too.", "The shares of the highest filled and the lowest empty state are means over any states that are degenerate with them. Those within 0.3 eV can differ, since a flatter band nearby can outweigh that state.", "The rest of the states lies in shells that aren't named, such as most elements' outer s, or in no orbital, as between the atoms. Most metals' empty p shells aren't projected on, so their neighbours' counts and shares take in part of that weight.", "These states are calculated without spin–orbit coupling, which would split Br 4p, I 5p and Rb 4p.", "The remaining notes are on the crystal's structure and ground state.", "r²SCAN+rVV10 can choose the wrong magnetic order, or give one to a crystal that really has none."], "caution": "The crystal's structure or ground state is in some doubt; see the notes after the results.", "values": {"filled_shells": {"Rb 4p": {"electrons_per_atom": 6.0, "centre_eV": -9.63, "lower_mark_eV": -9.7, "upper_mark_eV": -9.6}, "Ag 4d": {"electrons_per_atom": 9.6, "centre_eV": -3.69, "lower_mark_eV": -4.6, "upper_mark_eV": -2.0}, "I 5p": {"electrons_per_atom": 4.2, "centre_eV": null, "lower_mark_eV": null, "upper_mark_eV": -1.3}, "Br 4p": {"electrons_per_atom": 5.4, "centre_eV": -2.04, "lower_mark_eV": -4.5, "upper_mark_eV": -0.8}}, "shares_within_0.3_eV_of_the_valence_band_top_percent": {"Br 4p": 76, "Ag 4d": 22, "I 5p": 1, "the rest": 2}, "shares_within_0.3_eV_of_the_conduction_band_bottom_percent": {"Br 4p": 71, "Ag 4d": 24, "I 5p": 3, "the rest": 2}, "shares_of_the_highest_filled_state_percent": {"Br 4p": 76, "Ag 4d": 22, "the rest": 1}, "shares_of_the_lowest_empty_state_percent": {"Br 4p": 68, "Ag 4d": 23, "I 5p": 5, "the rest": 4}}, "structure": {"cell": {"a": 4.392, "b": 12.311, "c": 11.52}, "sites": [["Rb", "2a", 0, 0, 0], ["Ag", "2b", 0, 0.5, 0.1855], ["I", "2b", 0, 0.5, 0.8392], ["Br", "4d", 0, 0.3483, 0.6776], ["Br", "4d", 0, 0.3509, 0.0212], ["Br", "4d", 0, 0.3529, 0.3388]], "relaxed_in": "r²SCAN+rVV10", "starting_structure": "a calculated one from the Alexandria database"}, "ground_state": {"method": "r²SCAN+rVV10", "program": "our DFT code", "energy_above_hull_meV_per_atom": 78, "magnetic_order": "antiferromagnetic", "kind_of_order_is_decided_in_this_method": false}, "notes_on_the_results": {"notes": ["Part of I 5p lies far down, among the s bands, which pull its lower mark down to −7.7 eV, and can pull its centre too, which comes out at −4.39 eV, so neither is given as a value.", "The highest energy at which Rb 4p holds most of the states is −9.53 eV, and the next band begins 3.65 eV above that.", "The remaining notes are on the crystal's structure and ground state.", "The crystal's relaxation began in space group C2 with 9 atoms in the primitive cell, and ended within 0.03 Å of the higher symmetry of space group Imm2.", "In r²SCAN+rVV10, a gap as narrow as this crystal's is often half the real one, or less."]}, "run_times": {"this_property": ["Our DFT code, r²SCAN+rVV10 single point with density of states (18 atoms, 63 k-points, 325-point k-mesh for the density of states, spin-polarised): 2.9 min on 16 vCPUs (Intel Xeon)."]}}